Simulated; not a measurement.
{"material": "Ba3Ga2Al3", "space_group": "P6_3/mmc (194)", "method": "Plane-wave PAW DFT in our DFT code, on a perfect, fully ordered crystal, which may really be disordered, or stable only at another pressure or temperature. The main method, r²SCAN, relaxed it at 0 K within its space group, and searched its primitive cell for a lower electronic or magnetic state. Its Fermi surface is in r²SCAN, PBEsol, LAK (the meta-GGA of Lebeda, Aschebrock and Kümmel), HSE06 and r²SCAN with spin–orbit coupling, all from that structure and any moments, with no further search. Spin–orbit coupling is left out unless it's named. The interpolated bands were cut into sheets at a row of energies, for a thermal mean at 295 K, and Chambers's formula was summed over the electrons' semiclassical orbits on them, without magnetic breakdown. Except in any section on phonons, the scattering isn't calculated. Every state is assumed to have either the same mean free path λ or the same relaxation time, whose size then cancels from the weak-field Hall coefficient. In r²SCAN, PBEsol, LAK, HSE06 and r²SCAN with spin–orbit coupling the sheets are the program's coarser ones, since the run with the usual ones failed. The Hall tensors for assumed scattering in r²SCAN, PBEsol, LAK, HSE06 and r²SCAN with spin–orbit coupling, at 295 K, and any bands' parts of them, come instead from further runs, in which our own code summed the weak-field limit of Chambers's formula over the sheets' triangles, with no orbits. Those sheets were cut at the usual accuracy, though in r²SCAN, LAK, HSE06 and r²SCAN with spin–orbit coupling without the program's optional refinement.", "definitions": "The Hall tensor R is that of E = (R B) × J, and is negative for electrons. Its mean is a third of its trace. The Hall density is 1/|eR|, from that mean, and counts the carriers only for a single round pocket. ρλ is the resistivity times an equal path, and its mean is that of the mean conductivity. The Hall mobility is the size of the mean R over the mean resistivity, so in an anisotropic metal it mixes directions. It's left out where the anisotropy is extreme, or puts it above the mobility for every choice of axes. The ballistic conductance is per area of the named plane. x lies along a, y in the plane of a and b, and z at right angles to both.", "tests": "Our tests, as shares of a Hall tensor's largest component (or of 0.5e-10 m³/C, if that is more), for assumed scattering: in the main method, finer meshes and sheets moved about 4,000 metals' tensors at 0 K by a median 0.3%, about one in 100 by over 10%, and the worst by 56%. Our own sum over the triangles stands in for the orbits where the usual sheets failed, where ρλ differs over tenfold between directions, or where the tensors at 0 and 295 K lie very far apart. In PBEsol, VASP with BoltzTraP2 repeated 131 cells of up to 8 atoms within a median 2.5% for equal paths and 5% for equal times, though a tenth were over about 20% off, and the worst 73%. The finer settings moved the mean transverse magnetoresistance at 100 T nm by a median 0.3% of itself and up to 20%, where it's over 0.001%. HSE06's k-mesh is twice as coarse as the others', and neither it nor the phonons' meshes were tested.", "lab_check": "Our Hall coefficients missed their lab check, which was fixed beforehand for equal paths. In 15 nonmagnetic compounds at room temperature, two of them silicides and none an aluminide, the main method's differed from the measured ones by a median 59%, with one sign wrong, and 5 of 14 elements' signs were wrong too. For equal times the compounds' differed by 57%, with no sign wrong. With the phonons' own scattering they differed by 39%, with no sign wrong, in the 14 that gave a value. Most of the measurements are of films or were read off figures, and three doubtful ones were left out. Other studies of three of our worst misses, which we looked for only afterwards, differ from those used by up to tenfold and lie nearer to ours, so these figures may overstate our errors up to twofold.", "doubts": ["Some of these results are doubtful; see the notes after them."], "with_the_phonons'_scattering": "Its phonons weren't calculated, so its stability is unchecked too.", "Hall_coefficient_at_295_K_for_assumed_scattering_1e-10_m3_C": {"r²SCAN": {"equal_mean_free_paths": {"field along a": 10.7, "field along c": 4.64, "mean": 8.66}, "equal_relaxation_times": {"field along a": 5.83, "field along c": -6.84, "mean": 1.61}}, "PBEsol": {"equal_mean_free_paths": {"field along a": 9.29, "field along c": 6.01, "mean": 8.2}, "equal_relaxation_times": {"field along a": 3.41, "field along c": -5.12, "mean": 0.565}}, "LAK": {"equal_mean_free_paths": {"field along a": 9.85, "field along c": 4.38, "mean": 8.03}, "equal_relaxation_times": {"field along a": 5.33, "field along c": -7.43, "mean": 1.08}}, "HSE06": {"equal_mean_free_paths": {"field along a": 10.4, "field along c": 6.25, "mean": 9.03}, "equal_relaxation_times": {"field along a": 5.51, "field along c": -6.15, "mean": 1.62}}, "r²SCAN with spin–orbit coupling": {"equal_mean_free_paths": {"field along a": 11.0, "field along c": 4.9, "mean": 8.95}, "equal_relaxation_times": {"field along a": 5.86, "field along c": -6.85, "mean": 1.62}}}, "its_mean_for_equal_paths": {"sign": "All 5 methods with a value have it positive, though they share that assumption.", "range_across_methods_1e-10_m3_C": 1.0, "as_percent_of_their_mean_size": 12.0}, "from_that_mean": {"r²SCAN": {"sign": "as of holes", "Hall_density_1e22_per_cm3": 0.72, "Hall_density_per_atom": 0.203, "Hall_mobility_for_each_nm_of_path_cm2_V_s": 2.81}, "PBEsol": {"sign": "as of holes", "Hall_density_1e22_per_cm3": 0.761, "Hall_density_per_atom": 0.214, "Hall_mobility_for_each_nm_of_path_cm2_V_s": 2.8}, "LAK": {"sign": "as of holes", "Hall_density_1e22_per_cm3": 0.778, "Hall_density_per_atom": 0.219, "Hall_mobility_for_each_nm_of_path_cm2_V_s": 2.56}, "HSE06": {"sign": "as of holes", "Hall_density_1e22_per_cm3": 0.691, "Hall_density_per_atom": 0.195, "Hall_mobility_for_each_nm_of_path_cm2_V_s": 2.97}, "r²SCAN with spin–orbit coupling": {"sign": "as of holes", "Hall_density_1e22_per_cm3": 0.697, "Hall_density_per_atom": 0.196, "Hall_mobility_for_each_nm_of_path_cm2_V_s": 2.87}}, "by_band_in_r²SCAN_for_equal_paths": {"about": "The bands near the Fermi level, upwards in energy, but for those with next to no part. Two that a screw axis sticks together on a face of the zone count as one.", "bands": [{"percent_of_the_conductivity": 17.3, "part_of_the_mean_Hall_coefficient_1e-10_m3_C": 6.73}, {"percent_of_the_conductivity": 82.7, "part_of_the_mean_Hall_coefficient_1e-10_m3_C": 1.94}]}, "magnetoresistance": {"about": "The rise of the resistivity in a field, in % and to no finer than 0.001, for equal paths. It depends only on the field times the path. A mean is over fields and currents along x, y and z. These values have no lab check.", "transverse_mean": {"r²SCAN": {"100 T nm": 2.1, "1000 T nm": 48.0}, "PBEsol": {"100 T nm": 2.4, "1000 T nm": 50.0}, "LAK": {"100 T nm": 2.1, "1000 T nm": 46.0}, "HSE06": {"100 T nm": 2.2, "1000 T nm": 47.0}, "r²SCAN with spin–orbit coupling": {"100 T nm": 2.0, "1000 T nm": 50.0}}, "longitudinal_mean": {"r²SCAN": {"100 T nm": 1.0, "1000 T nm": 14.0}, "PBEsol": {"100 T nm": 1.1, "1000 T nm": 16.0}, "LAK": {"100 T nm": 1.0, "1000 T nm": 13.0}, "HSE06": {"100 T nm": 1.1, "1000 T nm": 15.0}, "r²SCAN with spin–orbit coupling": {"100 T nm": 0.82, "1000 T nm": 13.0}}, "in_r²SCAN_at_100_T_nm": {"field along x": {"current along x": 1.1, "current along y": 2.0, "current along z": 3.0}, "field along y": {"current along x": 2.0, "current along y": 1.0, "current along z": 2.9}, "field along z": {"current along x": 1.5, "current along y": 1.5, "current along z": 0.9}}}, "Fermi_surface": {"r²SCAN": {"rho_lambda_1e-16_ohm_m2": {"along a": 32.1, "along c": 28.8, "mean": 30.9}, "mean_speed_1e5_m_s": 4.36, "ballistic_conductance_1e15_S_m2": {"(0001)": 0.23, "(10-10)": 0.229, "(11-20)": 0.23, "(10-11)": 0.239}}, "PBEsol": {"rho_lambda_1e-16_ohm_m2": {"along a": 34.0, "along c": 22.9, "mean": 29.3}, "mean_speed_1e5_m_s": 3.96, "ballistic_conductance_1e15_S_m2": {"(0001)": 0.276, "(10-10)": 0.222, "(11-20)": 0.222, "(10-11)": 0.242}}, "LAK": {"rho_lambda_1e-16_ohm_m2": {"along a": 32.4, "along c": 29.4, "mean": 31.3}, "mean_speed_1e5_m_s": 4.49, "ballistic_conductance_1e15_S_m2": {"(0001)": 0.225, "(10-10)": 0.226, "(11-20)": 0.227, "(10-11)": 0.235}}, "HSE06": {"rho_lambda_1e-16_ohm_m2": {"along a": 32.1, "along c": 27.6, "mean": 30.5}, "mean_speed_1e5_m_s": 5.01, "ballistic_conductance_1e15_S_m2": {"(0001)": 0.237, "(10-10)": 0.229, "(11-20)": 0.231, "(10-11)": 0.24}}, "r²SCAN with spin–orbit coupling": {"rho_lambda_1e-16_ohm_m2": {"along a": 32.1, "along c": 29.6, "mean": 31.2}, "mean_speed_1e5_m_s": 4.31, "ballistic_conductance_1e15_S_m2": {"(0001)": 0.223, "(10-10)": 0.228, "(11-20)": 0.229, "(10-11)": 0.237}}}, "at_0_K": {"Hall_coefficient_1e-10_m3_C": {"r²SCAN": {"equal_mean_free_paths": {"field along a": 10.6, "field along c": 6.2, "mean": 9.12}, "equal_relaxation_times": {"field along a": 5.99, "field along c": -6.36, "mean": 1.87}}}, "largest_change_of_a_component_with_finer_meshes_and_sheets_in_r²SCAN": {"equal_mean_free_paths": {"1e-10_m3_C": 0.022, "percent_of_the_largest_component": 0.2}, "equal_relaxation_times": {"1e-10_m3_C": 0.021, "percent_of_the_largest_component": 0.3}}}, "copper_calculated_likewise": {"Hall_coefficient_at_295_K_1e-10_m3_C": {"with_the_phonons'_scattering": {"r²SCAN": -0.399, "PBEsol": -0.389, "RPBE": -0.477}, "equal_mean_free_paths": {"r²SCAN": -0.357, "PBEsol": -0.358, "LAK": -0.35, "HSE06": -0.375}, "equal_relaxation_times": {"r²SCAN": -0.452, "PBEsol": -0.453, "LAK": -0.444, "HSE06": -0.472}}, "transverse_magnetoresistance_at_100_T_nm_percent": {"r²SCAN": 0.027, "PBEsol": 0.027, "LAK": 0.027, "HSE06": 0.028}}, "structure_in_r²SCAN": {"conventional_cell": {"lengths_A": [5.9212, 5.9212, 14.8429], "angles_deg": [90.0, 90.0, 120.0]}, "primitive_vectors_A": [[5.9212, 0.0, 0.0], [-2.9606, 5.1279, 0.0], [0.0, 0.0, 14.8429]], "fractional_sites": [["Ba", 0.0, 0.0, 0.0], ["Ba", 0.0, 0.0, 0.5], ["Ba", 0.3333, 0.6667, 0.1226], ["Ba", 0.6667, 0.3333, 0.6226], ["Ba", 0.6667, 0.3333, 0.8774], ["Ba", 0.3333, 0.6667, 0.3774], ["Ga", 0.3333, 0.6667, 0.6135], ["Ga", 0.6667, 0.3333, 0.1135], ["Ga", 0.6667, 0.3333, 0.3865], ["Ga", 0.3333, 0.6667, 0.8865], ["Al", 0.8393, 0.6787, 0.25], ["Al", 0.3213, 0.1607, 0.25], ["Al", 0.8393, 0.1607, 0.25], ["Al", 0.1607, 0.3213, 0.75], ["Al", 0.6787, 0.8393, 0.75], ["Al", 0.1607, 0.8393, 0.75]]}, "notes_on_the_results": {"doubts": ["In HSE06 the program warned of a possible lower state, with a gap or unpaired spins, though true metals can get that warning too. None was searched for.", "For a field along at least one axis, the Hall coefficient's sign depends on the scattering."]}, "run_times": ["r²SCAN relaxation of the crystal, with a search for lower electronic states, in our DFT code (16 atoms): 179 s on 32 vCPUs (AMD EPYC 9755).", "r²SCAN Fermi sheets at 295 K, with their orbits in a magnetic field, in our DFT code, in which at least one calculation stopped for want of memory: 123 s on 16 vCPUs (Intel Xeon).", "r²SCAN Fermi sheets at 295 K, with their orbits in a magnetic field, in our DFT code (16 atoms): 73 s on 16 vCPUs (Intel Xeon).", "r²SCAN Fermi sheets at 0 K, with their orbits in a magnetic field, in our DFT code, 2 runs (16 atoms): 41 to 60 s each on 16 vCPUs (AMD EPYC, Intel Xeon).", "PBEsol Fermi sheets at 295 K, with their orbits in a magnetic field, in our DFT code, in which at least one calculation stopped for want of memory: 125 s on 16 vCPUs (Intel Xeon).", "PBEsol Fermi sheets at 295 K, with their orbits in a magnetic field, in our DFT code (16 atoms): 98 s on 16 vCPUs (Intel Xeon).", "LAK Fermi sheets at 295 K, with their orbits in a magnetic field, in our DFT code, in which at least one calculation stopped for want of memory: 43 s on 16 vCPUs (AMD EPYC).", "LAK Fermi sheets at 295 K, with their orbits in a magnetic field, in our DFT code (16 atoms): 66 s on 16 vCPUs (AMD EPYC).", "HSE06 Fermi sheets at 295 K, with their orbits in a magnetic field, in our DFT code, in which at least one calculation stopped for want of memory: 103 s on 16 vCPUs (Intel Xeon).", "HSE06 Fermi sheets at 295 K, with their orbits in a magnetic field, in our DFT code (16 atoms): 51 s on 16 vCPUs (AMD EPYC).", "r²SCAN with spin–orbit coupling Fermi sheets at 295 K, with their orbits in a magnetic field, in our DFT code, in which at least one calculation stopped for want of memory: 130 s on 16 vCPUs (AMD EPYC).", "r²SCAN with spin–orbit coupling Fermi sheets at 295 K, with their orbits in a magnetic field, in our DFT code (16 atoms): 86 s on 16 vCPUs (Intel Xeon).", "r²SCAN Fermi sheets at 295 K, for the sum over their triangles, in our DFT code (16 atoms): 62 s on 16 vCPUs (Intel Xeon).", "PBEsol Fermi sheets at 295 K, for the sum over their triangles, in our DFT code, 2 runs (16 atoms): 68 to 211 s each on 16 vCPUs (AMD EPYC, Intel Xeon).", "LAK Fermi sheets at 295 K, for the sum over their triangles, in our DFT code (16 atoms): 84 s on 16 vCPUs (Intel Xeon).", "HSE06 Fermi sheets at 295 K, for the sum over their triangles, in our DFT code (16 atoms): 99 s on 16 vCPUs (AMD EPYC).", "r²SCAN with spin–orbit coupling Fermi sheets at 295 K, for the sum over their triangles, in our DFT code (16 atoms): 140 s on 16 vCPUs (AMD EPYC)."]}